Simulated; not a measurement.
{"formula": "Rb2KAl3F12", "space_group": "R-3m", "property": "relaxed structure and formation energy", "method": {"name": "r²SCAN", "program": "dft", "known_error": "On oxides and halides in our tests, it missed measured formation enthalpies by 0.07 eV per atom and volumes by 1% on average. Its competing phases and elements may have used any of our builds. Put on one zero, their energies agreed within 0.13 meV per atom in nine of ten, but about one magnetic run in fifty ended in another state."}, "notes": ["A learned potential took the relaxation's first steps, and DFT finished it. No distortion of lower symmetry was looked for, except any that an order of spins or orbitals brings, so the crystal may be unstable against one.", "The hull is built from a list of measured and predicted phases of these elements, in the same method. Most of those were relaxed by a learned potential and then loosely by DFT, which in a few left the potential's cell as it was.", "A label such as F1 counts that element's sites, in the structure's order.", "The formation energy is relative to bcc Rb, bcc K, fcc Al and F₂ molecules.", "Our list of phases has no other structure of this formula, so none was compared.", "The gap of a halide in r²SCAN is typically 25 to 35% too narrow, by our tests."], "values": {"formation_energy_eV_per_atom": -3.649, "energy_above_hull_meV_per_atom": 5, "cohesive_energy_eV_per_atom": 4.96, "band_gap_eV": 7.91, "gap_is_direct": false, "least_direct_gap_eV": 7.96, "density_g_per_cm3": 3.36, "volume_Å3_per_atom": 14.26, "magnetic_order": "none", "dimensions_of_bonding": 3, "is_polar": false, "nearest_neighbours_Å": {"Al–F": 1.75, "K–F": 2.6, "Rb–F": 2.77}, "neighbours": {"Rb": "15 F (3 at 2.77 and 12 at 3.19 to 3.55 Å)", "K": "6 F at 2.60 Å [KF₆ octahedron, angles 81 to 99°; 6 more F at 3.17 Å]", "Al": "6 F (2 at 1.75 and 4 at 1.84 Å) [AlF₆ octahedron]", "F1": "2 Al at 1.84 Å (145° apart) and 2 Rb at 3.19 and 3.45 Å", "F2": "1 Al at 1.75 Å, 1 K at 2.60 Å and 3 Rb (1 at 2.77 and 2 at 3.55 Å)"}, "shortest_distances_of_other_pairs_Å": {"Al–Al": 3.52, "K–Al": 3.61}, "lowest_mixture_of_other_formulas": [{"formula": "RbAlF4", "space_group": "Pmmn", "share_of_atoms": 0.667, "formation_energy_eV_per_atom": -3.654, "structure_is_from": "the Materials Project"}, {"formula": "KAlF4", "space_group": "P2_1/m", "share_of_atoms": 0.333, "formation_energy_eV_per_atom": -3.653, "structure_is_from": "the Materials Project"}], "energy_above_that_mixture_meV_per_atom": 5}, "structure": {"cell": {"a": 7.041, "c": 17.931}, "sites": [["Rb", "6c", 0, 0, 0.3811], ["K", "3a", 0, 0, 0], ["Al", "9d", 0.5, 0, 0.5], ["F", "18h", 0.1252, 0.8748, 0.1553], ["F", "18h", 0.1471, 0.8529, 0.7367]], "relaxed_in": "r²SCAN", "before_relaxation": {"source": "a calculated one from the Alexandria database", "space_group": "R-3m", "cell": {"a": 7.164, "c": 18.359}, "sites": [["Rb", "6c", 0, 0, 0.3768], ["K", "3a", 0, 0, 0], ["Al", "9d", 0.5, 0, 0.5], ["F", "18h", 0.125, 0.875, 0.1572], ["F", "18h", 0.1503, 0.8497, 0.7377]]}}, "notes_on_the_results": {"notes": ["Through its 6 F, Al shares corners with 4 Al (Al–F–Al 145°). That count leaves out Rb and K.", "No moments survive from a start with parallel spins.", "The band gap is indirect, from a point near k = (0.17, 0, 1.33) to Γ. The least direct gap lies at Γ. Here k is in the reciprocal axes of the conventional cell."]}, "run_times": {"relaxation_and_ground_state": ["The learned potential PET-MAD, first guess at the structure, which DFT may not use (18 atoms): 17 s on 4 vCPUs (AMD EPYC).", "r²SCAN single point, 2 runs (18 atoms): 14 s (50 k-points, spin-polarised) and 35 s (196 k-points) on 4 vCPUs (Intel Xeon).", "r²SCAN relaxation (18 atoms, 50 k-points, 5 steps): 19 s on 4 vCPUs (Intel Xeon).", "r²SCAN single point with band energies, 2 runs (18 atoms, 50 k-points): 20 s (bands at 14 k-points) and 29 s (bands at 33 k-points) on 4 vCPUs (Intel Xeon).", "Together these used 8.9 vCPU-minutes."]}}